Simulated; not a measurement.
{"formula": "Sc6GaAl", "space_group": "Pm-3", "property": "magnetic ground state among collinear orders", "method": {"name": "r²SCAN", "program": "dft", "known_error": "On metals with no moment on V to Ni or in an f shell in our tests, it told rightly whether a magnet has a net moment or is an antiferromagnet in 4 of 7, gave moments to 7 of 18 that have no magnetic order, and made weak magnets' moments several times too large. Its competing phases and elements may have used any of our builds. Put on one zero, their energies agreed within 0.13 meV per atom in nine of ten, but about one magnetic run in fifty ended in another state."}, "values": {"magnetic_order": "none", "kind_of_order_is_decided_in_this_method": true, "net_moment_μB_per_formula_unit": 0.0}, "structure": {"cell": {"a": 5.557}, "sites": [["Sc", "6f", 0.2482, 0, 0.5], ["Ga", "1a", 0, 0, 0], ["Al", "1b", 0.5, 0.5, 0.5]], "relaxed_in": "r²SCAN", "starting_structure": "a calculated one from the Alexandria database"}, "ground_state": {"method": "r²SCAN", "program": "dft", "energy_above_hull_meV_per_atom": 98}, "notes_on_the_results": {"notes": ["No lower state came from starting with parallel or opposed spins."]}}